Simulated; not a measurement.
{"material": "amorphous Al₇₆Si₂₄ oxynitride with 37% N", "nominal_atomic_percent": {"Al": 32.11, "N": 21.37, "O": 36.39, "Si": 10.14}, "how_its_cells_were_made": "The learned potential PET-MAD-S 1.6 cooled 6 melts of about 99 atoms (starting temperature 3800 to 4400 K) at 85 to 96 K/ps, with its pressure corrected to DFT's, to 45% of their starting temperature, and then to 300 K in a few ps. VASP, in r²SCAN+rVV10 without spin, then relaxed each glass's atoms and volume at 0 K. Springs kept the hot anions from pairing. So fast a quench leaves more disorder than a real glass has, and the composition may really crystallise or unmix.", "cell": "Number 2 of 6. One cell's values scatter about the glass's.", "atoms_in_the_cell": {"Al": 31, "N": 21, "O": 35, "Si": 10}, "structure": {"method": "A learned potential's quench, last relaxed in r²SCAN+rVV10 by our DFT code.", "cubic_cell_side_angstrom": 10.206, "positions_angstrom": {"Al": [[7.41, 8.24, 8.14], [7.76, 1.42, 10.19], [5.74, 3.27, 7.73], [1.71, 7.95, 7.47], [1.47, 7.63, 1.51], [1.73, 4.46, 5.35], [6.52, 6.5, 3.5], [6.5, 1.5, 4.52], [4.9, 7.94, 9.2], [1.03, 0.51, 9.12], [10.15, 2.94, 1.75], [9.93, 6.63, 9.36], [8.52, 9.6, 5.12], [7.77, 1.17, 7.05], [2.76, 3.03, 8.21], [3.76, 5.47, 6.7], [9.23, 7.57, 2.87], [4.02, 4.75, 3.79], [0.93, 7.46, 4.77], [7.05, 3.84, 0.73], [9.4, 2.2, 4.28], [5.61, 8.73, 5.89], [3.45, 0.08, 0.73], [9.28, 4.96, 4.35], [1.75, 2.11, 4.17], [4.98, 0.57, 8.22], [1.09, 0.01, 2.04], [6.72, 3.9, 5.34], [6.44, 6.36, 6.64], [0.12, 2.0, 6.75], [8.71, 3.66, 8.94]], "N": [[10.13, 8.8, 1.52], [3.04, 4.22, 9.58], [6.35, 5.47, 1.24], [8.75, 3.02, 0.46], [7.28, 10.15, 3.86], [2.7, 9.04, 2.06], [1.33, 6.6, 0.01], [5.6, 7.78, 7.53], [9.2, 0.91, 5.78], [4.78, 7.07, 2.71], [0.33, 5.8, 5.47], [2.04, 8.46, 5.79], [4.05, 6.71, 0.01], [4.42, 9.11, 4.51], [0.42, 1.44, 2.94], [3.77, 1.95, 1.15], [5.25, 9.96, 1.95], [7.41, 7.9, 2.18], [5.49, 4.82, 6.78], [0.56, 3.01, 5.35], [6.4, 2.21, 6.31]], "O": [[2.52, 0.86, 5.05], [3.19, 5.74, 5.05], [0.85, 6.95, 3.03], [7.69, 2.8, 4.19], [6.88, 3.72, 9.07], [9.52, 0.55, 9.69], [3.86, 4.66, 1.91], [6.45, 7.28, 5.11], [8.93, 2.35, 7.84], [1.39, 1.88, 8.06], [2.87, 6.52, 7.92], [9.66, 3.82, 3.14], [1.48, 3.51, 1.31], [6.8, 0.8, 8.7], [4.35, 10.02, 6.75], [4.36, 2.22, 8.27], [9.55, 8.35, 4.48], [7.81, 10.13, 1.0], [6.43, 2.18, 1.14], [7.39, 9.45, 6.63], [8.04, 6.76, 7.31], [8.23, 4.83, 5.88], [8.71, 6.2, 0.36], [2.73, 3.57, 4.02], [8.33, 6.1, 3.47], [2.64, 4.09, 6.85], [4.34, 9.67, 9.48], [0.18, 7.1, 7.64], [5.17, 2.05, 3.54], [9.61, 4.99, 8.29], [8.89, 8.38, 9.25], [1.61, 9.26, 8.53], [5.8, 4.83, 4.06], [6.59, 7.77, 9.84], [1.74, 0.6, 0.47]], "Si": [[5.14, 1.56, 2.03], [6.9, 9.52, 2.34], [7.3, 6.84, 0.8], [9.44, 5.89, 6.85], [4.2, 8.69, 2.9], [3.18, 9.69, 5.51], [4.73, 6.03, 1.38], [3.01, 3.47, 0.93], [9.15, 9.38, 0.29], [2.71, 5.93, 9.53]]}}, "density": {"method": "The volume that VASP's r²SCAN+rVV10 gave after the learned potential's quench.", "known_error": "It was 4% from the measured density (root mean square) in 45 oxide glasses and dense films.", "g_per_cm3": 3.08}, "thermal_conductivity": {"method": "Calculated by the harmonic theory of Allen and Feldman, in r²SCAN+rVV10 without spin, by our plane-wave PAW DFT code. That relaxed the cell's atoms again at its volume, to 0.003 eV/Å, and found its force constants by perturbation theory, at 500 eV and Γ. They were interpolated to 4×4×4 wavevectors, with the long-ranged forces of the Born charges. A mode's diffusivity sums its couplings to the others by the heat flux, and we gave that sum's delta function a Gaussian's standard deviation of 1.7 meV, which is four spacings of the lower half of the modes. The modes have Bose–Einstein statistics, and the structure is frozen at every temperature. Anharmonicity, the long free paths of sound waves, any electrons' heat and a film's interfaces are left out.", "known_error": "It usually reads low, and it failed its check on films. For about 55 bulk oxide glasses at room temperature, it gave a median 0.8 of the measured value, and 0.65 to 1.1 for eight in ten. About a quarter of those were measured as diffusivities, which we multiplied by our own heat capacities. For 19 oxide and nitride films the median was 0.8 too, but that range was 0.5 to 1.6, and it predicted the changes between one laboratory's films no better than assuming none. In–Zn and In–Ga–Zn oxides read 0.45 to 0.75, and no oxide of Hf or Zr could be checked. Other temperatures are nearly unchecked, and the cold values can be much lower still, as Si₃N₄'s was at 100 K.", "cautions": ["Some of these results are doubtful; see the notes after them."], "at_300_k_w_per_m_k": 1.48, "along_x_y_and_z_at_300_k_w_per_m_k": [1.52, 1.43, 1.5], "by_temperature_w_per_m_k": {"100 K": 0.561, "150 K": 0.895, "200 K": 1.15, "250 K": 1.34, "300 K": 1.48, "400 K": 1.67, "500 K": 1.77, "600 K": 1.84}, "notes_on_the_results": {"cautions": ["In this cell, halving or doubling the Gaussian changes the value at 100 K by 15%."]}}, "dielectric_response": {"method": "Perturbation theory in r²SCAN+rVV10 by our DFT code, on a shifted 2×2×2 mesh, with the ions' part from the harmonic modes at Γ. One soft mode can dominate that part in a cell.", "known_error": "These weren't themselves checked against measurements. In 356 oxide cells both constants were a median 2% above those of a method in VASP, whose static constant erred by about 25% against measured oxides. That one was 1.6 to 1.8 times too high for five of nine films with much La or Zr, and only 0.4 to 0.6 of the four highest measured constants, those of Nb₂O₅, SrTa₂O₆, LaLuO₃ and a bismuth borate.", "electronic_dielectric_constant": 3.3, "static_dielectric_constant": 8.38, "mean_born_charges_e": {"Al": 2.76, "N": -2.29, "O": -1.98, "Si": 3.18}}, "run_times": ["r²SCAN+rVV10 relaxation, perturbation theory with a field and Allen–Feldman sums in our DFT code (97 atoms): 339 s on 16 vCPUs (AMD EPYC)."]}